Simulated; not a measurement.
{"material": "amorphous Ta₅₇Hf₄₃ oxide", "family": "amorphous high-κ oxides", "design": {"base": "Ta", "second": "Hf", "second_percent": 43, "third": null, "third_percent": 0, "fourth": null, "fourth_percent": 0, "nitrogen": 0}, "nominal_atomic_percent": {"Hf": 13.09, "O": 69.56, "Ta": 17.35}, "method": "One cell of this glass, which learned potentials quenched from the melt and DFT then relaxed. One cell's values scatter about the glass's. Springs kept the hot anions from pairing. So fast a quench leaves more disorder than a real glass has, and the composition may really crystallise or unmix. VASP then calculated the cells in r²SCAN+rVV10 at one k-point, without spin. A cell counts as relaxed if no force is over 0.15 eV/Å. A learned potential proposes how the ions follow a strain or a field, and directions in which it slides are pinned. That can leave one cell's modulus a fifth too high. The moduli are Voigt's averages, an upper bound. Neighbours are counted within 1.32 times the cation's usual distance to its three nearest anions, and their means are over the cations. The mean bond length averages each kind of bond's median. The formation energy is from the elements' crystals and molecules, whose runs had their own cutoff and k-meshes, with no correction. The electrons' responses are plain r²SCAN's. The spectrum is of independent electrons on a finer mesh, with the empty bands raised by HSE06's shift. Tauc's line is fitted where α is 30,000 to 200,000 per cm, and no gap is given where it ends well below the cells' lowest transitions. The index is at 633 nm, from ε∞ in a finite field, with that spectrum's dispersion.", "check_against_measurements": {"summary": "Against measurements on dense films and bulk glasses of oxides and oxynitrides, this method's mean error, and its root-mean-square error in a change, were: density 1% low and 5% (45 cases); Young's modulus 18% low and 21% (29 cases); index 1% high and 3% (34 cases); dielectric constant κ 3% low and 37% (76 cases); Tauc gap 13% low and 23% (31 cases, and 1 with no value). Over amorphous materials of all sorts, they were 1% high and 2% for 50 bond lengths, and 1% high and 13% for 53 coordination numbers. No formation energy or thermal conductivity was compared.", "properties": {"density": {"bar": "met", "least_change_taken_as_resolved": "12%"}, "Young's modulus": {"bar": "missed, with an error in a change of 21% (23% among films), against a bar of 11% and 64% for predicting no change", "least_change_taken_as_resolved": "26%"}, "refractive index": {"bar": "missed, with an error in a change of 4.1% among films, against a bar of 3.5% and 19% for predicting no change", "least_change_taken_as_resolved": "7%"}, "dielectric constant κ": {"bar": "missed, with an error in a change of 37% (45% among films), against a bar of 15% and 90% for predicting no change", "least_change_taken_as_resolved": "57%"}, "Tauc gap": {"bar": "missed, with an error in a change of 23%, against a bar of 9% and 39% for predicting no change", "least_change_taken_as_resolved": "26%"}, "mean bond length": {"bar": "missed, with an error in a change of 2.7% among films, against a bar of 2% and 22% for predicting no change", "least_change_taken_as_resolved": "4%"}, "mean coordination number": {"bar": "missed, with an error in a change of 13% (15% among films), against a bar of 10% and 69% for predicting no change", "least_change_taken_as_resolved": "17%"}}}, "atoms_in_the_cell": {"Hf": 13, "O": 71, "Ta": 18}, "density_g_per_cm3": 8.176, "youngs_modulus_gpa": 116.874, "mean_coordination": 6.0, "mean_bond_length_angstrom": 2.029, "formation_energy_ev_per_atom": -3.296, "static_dielectric_constant": 17.322, "refractive_index": 2.079, "tauc_gap_ev": 4.753, "bulk_modulus_gpa": 95.261, "shear_modulus_gpa": 45.107, "electronic_dielectric_constant": 4.17, "hse06_gap_between_levels_at_gamma_ev": 4.929, "failures": [], "structure_from_the_learned_potential": {"cubic_cell_side_angstrom": 11.114, "positions_angstrom": {"Hf": [[10.848, 6.653, 4.85], [7.265, 9.812, 6.92], [2.714, 7.885, 4.139], [4.773, 5.162, 4.396], [5.27, 4.459, 1.116], [8.051, 8.992, 3.59], [11.108, 9.828, 5.834], [1.186, 1.305, 8.239], [2.474, 2.671, 2.28], [7.547, 8.336, 0.244], [2.016, 5.932, 1.469], [10.299, 9.936, 8.97], [7.996, 5.972, 2.363]], "O": [[0.869, 10.345, 7.643], [4.054, 6.122, 0.71], [5.874, 0.139, 2.538], [3.618, 1.367, 3.374], [6.593, 8.665, 2.15], [5.206, 1.092, 5.74], [8.448, 2.896, 6.629], [0.708, 1.661, 2.118], [8.724, 10.828, 2.991], [0.619, 9.373, 10.369], [2.854, 11.052, 5.914], [10.37, 5.632, 9.099], [6.533, 9.699, 10.438], [4.693, 7.207, 3.535], [4.652, 6.03, 8.439], [7.938, 1.895, 9.123], [5.42, 6.463, 6.07], [6.49, 6.593, 0.915], [0.479, 5.026, 5.833], [1.176, 6.587, 3.437], [0.051, 9.983, 2.006], [3.529, 4.555, 2.758], [6.279, 2.695, 1.565], [5.41, 10.091, 7.64], [6.235, 4.312, 10.477], [3.68, 3.206, 0.656], [9.322, 2.019, 2.266], [1.094, 8.158, 5.488], [3.133, 0.441, 8.639], [3.211, 8.443, 8.326], [2.816, 7.71, 2.033], [9.771, 5.434, 3.503], [9.459, 10.451, 6.777], [9.308, 9.273, 10.782], [2.028, 6.135, 7.816], [0.416, 6.98, 0.776], [7.891, 0.637, 0.582], [3.13, 0.838, 0.966], [4.601, 3.361, 5.214], [10.505, 3.014, 4.331], [0.728, 3.471, 8.105], [1.972, 2.878, 4.367], [3.118, 6.129, 5.347], [3.175, 9.81, 3.428], [2.278, 2.33, 6.697], [8.096, 7.06, 9.921], [0.181, 0.14, 4.473], [7.291, 2.115, 4.081], [5.926, 3.102, 7.54], [7.351, 5.368, 7.912], [7.395, 0.764, 6.613], [6.847, 4.506, 5.281], [5.313, 1.074, 10.181], [10.429, 0.855, 9.013], [7.663, 6.938, 4.189], [1.77, 5.107, 10.642], [10.108, 8.145, 8.081], [0.884, 4.19, 1.974], [3.717, 8.576, 5.949], [9.27, 6.15, 6.33], [8.878, 4.456, 1.441], [9.002, 7.778, 1.767], [7.546, 7.825, 7.218], [8.204, 10.572, 8.739], [9.83, 8.551, 4.649], [4.396, 9.361, 0.981], [6.199, 5.032, 2.846], [10.808, 1.729, 6.686], [6.944, 9.571, 5.023], [4.015, 3.398, 9.181], [1.701, 1.973, 10.052]], "Ta": [[3.49, 1.66, 5.292], [10.826, 8.668, 0.693], [8.957, 6.68, 8.34], [7.334, 6.19, 5.954], [4.067, 10.82, 2.16], [8.972, 1.362, 7.596], [10.554, 0.473, 2.825], [1.037, 5.077, 8.969], [6.634, 2.49, 5.858], [3.563, 1.94, 10.224], [7.062, 0.42, 10.088], [0.653, 3.199, 5.78], [5.724, 4.511, 8.732], [4.82, 7.648, 1.705], [3.585, 10.063, 7.439], [7.294, 1.406, 2.336], [10.251, 3.759, 2.583], [3.637, 6.956, 7.08]]}}, "structure_relaxed_by_dft": {"cubic_cell_side_angstrom": 11.089, "positions_angstrom": {"Hf": [[10.831, 6.636, 4.815], [7.255, 9.784, 6.91], [2.726, 7.874, 4.13], [4.785, 5.147, 4.381], [5.278, 4.456, 1.116], [8.033, 8.946, 3.59], [0.013, 9.807, 5.828], [1.175, 1.301, 8.211], [2.456, 2.701, 2.281], [7.551, 8.3, 0.236], [2.031, 5.941, 1.452], [10.265, 9.906, 8.949], [8.029, 5.922, 2.355]], "O": [[0.864, 10.315, 7.639], [4.063, 6.117, 0.708], [5.819, 0.117, 2.524], [3.587, 1.374, 3.361], [6.581, 8.665, 2.128], [5.152, 1.067, 5.79], [8.426, 2.891, 6.618], [0.58, 1.826, 2.142], [8.697, 10.798, 3.018], [0.64, 9.384, 10.334], [2.79, 11.02, 5.908], [10.378, 5.632, 9.085], [6.508, 9.611, 10.363], [4.7, 7.18, 3.518], [4.664, 6.028, 8.436], [7.874, 1.849, 9.104], [5.422, 6.449, 6.063], [6.494, 6.574, 0.931], [0.497, 5.039, 5.813], [1.194, 6.594, 3.417], [0.099, 10.026, 1.974], [3.545, 4.548, 2.759], [6.278, 2.682, 1.527], [5.425, 10.111, 7.672], [6.262, 4.334, 10.463], [3.684, 3.21, 0.668], [9.237, 1.995, 2.268], [1.108, 8.14, 5.479], [3.122, 0.464, 8.627], [3.23, 8.434, 8.317], [2.826, 7.72, 2.033], [9.781, 5.402, 3.483], [9.434, 10.43, 6.756], [9.305, 9.242, 10.755], [2.042, 6.116, 7.806], [0.432, 6.972, 0.75], [7.853, 0.549, 0.58], [3.022, 0.873, 0.972], [4.596, 3.336, 5.187], [10.429, 3.022, 4.343], [0.686, 3.452, 8.048], [1.947, 2.878, 4.363], [3.129, 6.121, 5.329], [3.141, 9.806, 3.429], [2.269, 2.339, 6.692], [8.084, 7.019, 9.9], [0.175, 0.149, 4.461], [7.202, 2.08, 4.066], [5.897, 3.088, 7.527], [7.356, 5.348, 7.89], [7.382, 0.75, 6.564], [6.832, 4.483, 5.273], [5.254, 1.04, 10.232], [10.392, 0.854, 8.988], [7.664, 6.908, 4.167], [1.787, 5.068, 10.621], [10.098, 8.131, 8.035], [0.934, 4.242, 1.992], [3.743, 8.578, 5.937], [9.269, 6.134, 6.312], [8.914, 4.42, 1.413], [8.999, 7.769, 1.779], [7.543, 7.8, 7.201], [8.19, 10.521, 8.718], [9.819, 8.538, 4.642], [4.365, 9.368, 0.958], [6.224, 4.994, 2.842], [10.777, 1.696, 6.654], [6.915, 9.526, 5.015], [4.011, 3.408, 9.18], [1.661, 2.015, 10.013]], "Ta": [[3.46, 1.657, 5.285], [10.835, 8.67, 0.688], [8.952, 6.651, 8.318], [7.338, 6.166, 5.943], [4.005, 10.816, 2.142], [8.944, 1.345, 7.573], [10.494, 0.476, 2.826], [1.057, 5.038, 8.949], [6.596, 2.47, 5.849], [3.526, 1.939, 10.218], [7.001, 0.372, 10.061], [0.631, 3.204, 5.776], [5.714, 4.493, 8.727], [4.827, 7.655, 1.692], [3.593, 10.054, 7.425], [7.252, 1.376, 2.319], [10.277, 3.689, 2.549], [3.646, 6.945, 7.067]]}}, "run_times": ["melt and quench on the learned potential PET-MAD-S 1.6 (with VASP's single points, to correct its pressure), 3 runs (102 atoms): 6,448 to 11,644 s each on 4 vCPUs (AMD EPYC).", "r²SCAN+rVV10 relaxation in VASP, 6 runs (98 to 102 atoms): 469 to 3,052 s each on 16 vCPUs (AMD EPYC, Intel Xeon).", "r²SCAN response to a field in VASP, 4 runs (98 to 102 atoms): 1,557 to 2,484 s each on 16 vCPUs (AMD EPYC, Intel Xeon).", "r²SCAN response to a field in VASP (again, by damped steps, as the Born charges had missed their sum rule) (102 atoms): 4,339 s on 16 vCPUs (AMD EPYC).", "r²SCAN+rVV10 force constants in VASP, 4 runs (98 to 102 atoms): 598 to 885 s each on 16 vCPUs (AMD EPYC, Intel Xeon).", "r²SCAN+rVV10 elastic constants in VASP, 6 runs (98 to 102 atoms): 880 to 1,564 s each on 16 vCPUs (AMD EPYC).", "HSE06 levels in VASP, 4 runs (98 to 102 atoms): 168 to 384 s each on 16 vCPUs (AMD EPYC, Intel Xeon).", "r²SCAN optical spectrum in VASP, 4 runs (98 to 102 atoms): 570 to 826 s each on 16 vCPUs (AMD EPYC, Intel Xeon).", "melt and quench on the learned potential PET-MAD-S 1.6, 3 runs (98 to 102 atoms): 4,179 to 4,637 s each on 4 vCPUs (Intel Xeon)."]}